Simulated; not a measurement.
{"fragment": "SiH2Cl2", "formula": "SiH2Cl2", "covered_by": "Mo*, 24 in the cell, or 17.7 a nm²", "face": "Mo₃Si(110)", "about": "Part of a network of reactions for the thermal atomic layer deposition of Mo3Si on itself. The slab was cut from the crystal at rev-vdW-DF2's lattice (a = 4.891 Å), and is 6.7 Å thick, with its lowest 44% of atoms held and Si outermost. In rev-vdW-DF2 it had the lowest surface energy of 15 endings of 5 low-index faces that aren't polar, each in its smallest cell, at chemical potentials midway between those of the film's equilibria with its two neighbouring solids. In rev-vdW-DF2's tests of this slab with Cl, CO and an adatom, a finer k-mesh than the energies' moved an energy of adsorption by up to 0.008 eV (0.5%), a wider cell (where the site was the same) by 0.005 eV (0.3%), and more held layers by 0.05 eV (3.1%), where the percentages are of those energies' mean size.", "method": "Plane-wave PAW DFT in our DFT code. rev-vdW-DF2 made the structures and vibrations, from starts that learned potentials proposed, and r²SCAN+rVV10, optB88-vdW and RPBE are single points on those structures. optB88-vdW is close kin to rev-vdW-DF2, so their agreement shows little. RPBE has no dispersion, so it binds large fragments too weakly, to the slab and to each other. A star marks what is adsorbed. Energies are electronic, with no zero-point energy unless they say so. PET-MAD ran with D3 dispersion. The slab is Mo48Si24, with its lowest 32 atoms held, in a cell of 1.35 nm² by 27.5 Å, with a dipole correction. Its k-mesh is 2×2 shifted for structures and 3×3 shifted for energies, which are extrapolated from a Gaussian smearing of 0.2 eV. Each energy had a search for lower electronic states. rev-vdW-DF2's also tested for a magnet, and the other methods have spin only where it found one. In a bond or a structure the slab's atoms are marked (s) and the layer's (l), and z is from the slab's highest atom under the layer alone. Atoms count as bonded within 1.22 times the sum of their covalent radii plus 0.1 Å, and hollows of different stacking aren't told apart. Wavenumbers are with the slab held still, so by the reduced mass the stretch of a bond to one of its atoms is too low, by up to about half where that atom is much the lighter. The layer is held still too, so the stretch of a heavy atom's bond to one of its light atoms can be several times too low. The layer serves as the surface. Its atoms stay near their places in the lowest arrangement found in which all touch the slab, and none of the slab's moves by over about 1.8 Å. Each energy is taken against that layer alone. Whatever the equation names is added to the whole layer. Whether such a layer would form, or last at a process's temperature, isn't tested here.", "the_layer_alone_in_rev-vdW-DF2": {"copies_by_their_bonds": {"Mo to 3 Mo and 3 Si": 8, "Mo to 2 Mo and 2 Si": 8, "Mo to 1 Si": 8}, "contacts_of_bonding_length_between_copies": {"Mo–Mo": 80}}, "known_errors": ["Against 9 binding energies of H, O and small molecules on Ru, Rh and Ir, derived from measurements, the mean absolute error was 0.33 eV (29% of the mean size) in rev-vdW-DF2, 0.49 (43%) in r²SCAN+rVV10, 0.33 (29%) in optB88-vdW and 0.29 (25%) in RPBE. In rev-vdW-DF2, all of them were too strong. RPBE's error is mostly that of NH₃ and two alkanes, which it binds too weakly or not at all. In rev-vdW-DF2, 7 differences between them of over 0.2 eV (0.61 on average) were 25% off, and 100% had the right sign. So rev-vdW-DF2 missed our pass mark (0.2 eV and 25%, with differences under 50% off and 85% right in sign). Trends between faces are barely tested. No measured case had a halogen, a precursor or a large ligand, or was on Mo or a compound.", "That check is of clean faces. Among spectators only two values were checked, water's binding among O on Ru and CO's barrier to burning among O on Rh (with 0.44 of a layer, against the measured 0.5), and the mean absolute error was 0.18 eV (20% of the mean size) in rev-vdW-DF2, 0.33 (37%) in r²SCAN+rVV10, 0.18 (21%) in optB88-vdW and 0.27 (30%) in RPBE. These are too few for a pass.", "A lower arrangement may exist. A fragment that is no step's reactant has seldom had such a start.", "Of 161 random states and tops on covered faces, a search twice as long from another seed found one lower by over 0.1 eV for 29 (18%), by 1.12 eV at most, and only a higher one for 25. It found one for 1 of the 2 that had none.", "In 14 random cases with no spin in the narrower cells, VASP's r²SCAN+rVV10 gave the saddles' heights over their two ends within 0.008 eV of this program's on average (1.0% of their mean size), and 0.04 eV at worst."], "search": "The learned potential PET-MAD relaxed 112 starts, and then 64 changes to the lowest. The starts brought the free molecule down onto the layer, so a lower form may lie behind a barrier. Another learned potential relaxed the lowest again, with more starts. DFT relaxed 4 of the proposed structures.", "reaction": "SiH2Cl2(g) → SiH2Cl2*", "its_energy_eV": {"covered": {"rev-vdW-DF2": -1.22, "r²SCAN+rVV10": -1.4, "optB88-vdW": -1.25, "RPBE": -0.22, "range": "1.18 eV, 115% of their mean size (0.18 eV without RPBE)", "signs": "agree"}, "clean": {"rev-vdW-DF2": -1.57, "r²SCAN+rVV10": -1.67, "optB88-vdW": -1.44, "RPBE": -0.77}}, "rise_from_the_clean_face_eV": {"rev-vdW-DF2": 0.35, "r²SCAN+rVV10": 0.27, "optB88-vdW": 0.19, "RPBE": 0.55, "range": "0.36 eV, 106% of their mean size (0.16 eV without RPBE)", "signs": "agree"}, "in_rev-vdW-DF2": {"bonded": "Cl to 2 Mo; Cl to 1 Mo", "bonded_on_the_clean_face": "Si to 2 Mo and 2 Si; H to 1 Mo (×2)", "bonds_to_the_slab_Å": {"Cl1–Mo(l)": [2.67, 2.71], "Cl5–Mo(l)": [2.58]}, "own_bonds_Å": {"Cl1–Si2": 2.15, "Si2–H3": 1.49, "Si2–H4": 1.49, "Si2–Cl5": 2.11}, "bader_charge_e": -0.18, "bader_charges_e": {"Cl1": -0.78, "Si2": 2.59, "H3": -0.62, "H4": -0.61, "Cl5": -0.76}, "work_function_eV": {"the_layer_alone": 4.19, "with_it": 3.55}, "wavenumbers_cm-1": "42 49 73 92 133 149 161 372 436 478 583 719 774 2099 2173", "structure_Å": "Cl1 0.00 0.00 4.69; Si2 0.29 -2.01 5.41; H3 0.11 -1.92 6.89; H4 -0.58 -2.91 4.61; Cl5 2.32 -2.49 5.09; Mo(l) 1.53 0.32 2.53; Mo(l) -1.63 -0.02 2.53; Mo(l) 2.37 -2.92 2.54"}, "notes": ["SiH2Cl2* is bound differently on the clean face (Si to 2 Mo and 2 Si; H to 1 Mo (×2)), so the two faces' values are of unlike states."], "doubts": ["Some of these results are doubtful; see the notes after them."], "notes_on_the_results": {"doubts": ["In rev-vdW-DF2 3 of 4 starts of SiH2Cl2* didn't stay as they were. The lowest of those became SiH* + 2 Cl* + H*, 5.40 eV below the given state, which may be short-lived.", "On PET-MAD 108 of 112 starts of SiH2Cl2* broke up, so it may split as it lands. Its state is only the lowest that stayed whole.", "In rev-vdW-DF2 2 of 3 starts of SiH2Cl2* on the clean face didn't stay as they were. The lowest of those became SiHCl2* + H*, 0.31 eV above the given state, which may be short-lived."]}, "run_times": ["a search for a fragment's layers with the learned potential PET-MAD (100 atoms): 3,486 s on 16 vCPUs (AMD EPYC).", "anneals by molecular dynamics, and relaxations with a learned potential, and not DFT (96 atoms): 92 s on one shared H100.", "relaxations with a learned potential, and not DFT, 2 runs (96 to 101 atoms): 1 to 25 s each on one shared H100.", "rev-vdW-DF2 relaxation of a slab in our DFT code, 8 runs (96 to 101 atoms): 214 to 1,354 s each on 16 vCPUs (AMD EPYC, Intel Xeon).", "rev-vdW-DF2 single point on a slab in our DFT code, with a search for lower electronic states, 4 runs (96 to 101 atoms): 47 to 1,697 s each on 16 vCPUs (AMD EPYC, Intel Xeon).", "a search for a fragment's poses with the learned potential PET-MAD (101 atoms): 1,555 s on 16 vCPUs (AMD EPYC).", "r²SCAN+rVV10 single point on a slab in our DFT code, with a search for lower electronic states, 2 runs (96 to 101 atoms): 383 to 495 s each on 16 vCPUs (Intel Xeon).", "optB88-vdW single point on a slab in our DFT code, with a search for lower electronic states, 2 runs (96 to 101 atoms): 114 to 215 s each on 16 vCPUs (Intel Xeon).", "RPBE single point on a slab in our DFT code, with a search for lower electronic states, 2 runs (96 to 101 atoms): 61 to 74 s each on 16 vCPUs (AMD EPYC).", "rev-vdW-DF2 force constants of an adsorbate by finite differences in our DFT code (101 atoms): 722 s on 16 vCPUs (Intel Xeon)."]}